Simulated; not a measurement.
{"formula": "Nb3Ni4Ge4", "space_group": "Immm", "property": "orbital make-up of the electronic states", "method": {"name": "r²SCAN, with Löwdin's projections of the states", "program": "our DFT code", "known_error": "In our tests on 61 crystals, our DFT code and VASP agreed within 0.05 eV on a centre and 1 point on a share nine times in ten, but another choice of orbitals often changes a share by 10 to 60% of itself, and typically moves a centre by 0.1 eV, or by 0.3 for an early metal's d and 0.7 for a metal's p."}, "notes": ["Our DFT code projects the states on free atoms' orbitals, made orthogonal by Löwdin's method, and our own script averages over energy, so counts and shares are approximate.", "A shell's centre is the mean energy of the middle 80% of its filled states, over all its element's atoms, and its marks are the means around their 10% and 90% points. Its count includes its share of the bonds, so a formally empty shell has one too.", "Energies are from the Fermi level, and states are counted down to −12 eV, or −17 for Nb 4d, Ge 4s and Ge 4p. A shell may have gaps between its marks, so its centre is a mean and needn't be a level. Weight in a distant band can pull a mark far out, and the centre too.", "Densities of states are of both spins, and are converged to about 5%, except beside narrow peaks and in dips. Those at the Fermi level are averaged over about 0.1 eV, so beside a steep edge they take in its tail.", "The rest of the states lies in shells that aren't named, such as most elements' outer s, or in no orbital, as between the atoms. Most metals' empty p shells aren't projected on, so their neighbours' counts and shares take in part of that weight."], "caution": "The crystal's structure or ground state is in some doubt; see the notes after the results.", "values": {"filled_shells": {"Nb 4d": {"electrons_per_atom": 4.4, "centre_eV": -2.75, "lower_mark_eV": -6.9, "upper_mark_eV": -0.4}, "Ni 3d": {"electrons_per_atom": 8.9, "centre_eV": -2.42, "lower_mark_eV": -4.2, "upper_mark_eV": -1.0}, "Ge 4s": {"electrons_per_atom": 1.3, "centre_eV": -9.97, "lower_mark_eV": -11.4, "upper_mark_eV": -6.0}, "Ge 4p": {"electrons_per_atom": 3.0, "centre_eV": -4.23, "lower_mark_eV": -6.6, "upper_mark_eV": -1.6}}, "states_at_the_fermi_level_per_eV_per_atom": 0.83, "mean_states_per_eV_per_atom_in_ranges_from_the_fermi_level": {"−1.5 to 0 eV": 0.71, "−0.3 to 0 eV": 0.72, "0 to 0.3 eV": 0.72, "0 to 1.5 eV": 0.55}, "shares_at_the_fermi_level_percent": {"Nb 4d": 50, "Ni 3d": 37, "Ge 4p": 8, "Ge 4s": 1, "the rest": 3}, "states_at_the_fermi_level_per_eV_per_atom_of_its_element": {"Nb 4d": 1.53, "Ni 3d": 0.84, "Ge 4s": 0.033, "Ge 4p": 0.19}}, "structure": {"cell": {"a": 3.801, "b": 6.484, "c": 12.505}, "sites": [["Nb", "2a", 0, 0, 0], ["Nb", "4j", 0.5, 0, 0.3808], ["Ni", "8l", 0, 0.3008, 0.3227], ["Ge", "4h", 0, 0.2049, 0.5], ["Ge", "4i", 0, 0, 0.2155]], "relaxed_in": "r²SCAN", "starting_structure": "a calculated one from the Alexandria database"}, "ground_state": {"method": "r²SCAN", "program": "our DFT code", "energy_above_hull_meV_per_atom": 77, "magnetic_order": "ferromagnetic", "kind_of_order_is_decided_in_this_method": false}, "notes_on_the_results": {"notes": ["Within 1.5 eV of the Fermi level the density of states, per eV and atom and averaged over about 0.1 eV, is highest (1.07) at the lower end of that range. Within 1.5 eV of the Fermi level it is lowest (0.41) at −0.50 eV.", "The remaining notes are on the crystal's structure and ground state.", "The magnetic order is undecided, since the lowest states are too close to rank with confidence. DFT often gives a metal weak moments that the real one lacks, so this one's may not be real."]}, "run_times": {"this_property": ["Our DFT code, r²SCAN single point with density of states (11 atoms, 10×10×10 k-mesh, 18×18×18 k-mesh for the density of states, spin-polarised): 3.0 min on 16 vCPUs (AMD EPYC)."]}}